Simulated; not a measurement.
{"formula": "Ti2VRu3", "space_group": "P4/mmm", "property": "orbital make-up of the electronic states", "method": {"name": "r²SCAN, with Löwdin's projections of the states", "program": "our DFT code", "known_error": "In our tests on 61 crystals, our DFT code and VASP agreed within 0.05 eV on a centre and 1 point on a share nine times in ten, but another choice of orbitals often changes a share by 10 to 60% of itself, and typically moves a centre by 0.1 eV, or by 0.3 for an early metal's d and 0.7 for a metal's p."}, "notes": ["Our DFT code projects the states on free atoms' orbitals, made orthogonal by Löwdin's method, and our own script averages over energy, so counts and shares are approximate.", "A shell's centre is the mean energy of the middle 80% of its filled states, over all its element's atoms, and its marks are the means around their 10% and 90% points. Its count includes its share of the bonds, so a formally empty shell has one too.", "Energies are from the Fermi level, and states are counted down to −12 eV, or −17 for Ti 3d and V 3d. A shell may have gaps between its marks, so its centre is a mean and needn't be a level. Weight in a distant band can pull a mark far out, and the centre too.", "Densities of states are of both spins, and are converged to about 5%, except beside narrow peaks and in dips. Those at the Fermi level are averaged over about 0.1 eV, so beside a steep edge they take in its tail.", "The rest of the states lies in shells that aren't named, such as most elements' outer s, or in no orbital, as between the atoms. Most metals' empty p shells aren't projected on, so their neighbours' counts and shares take in part of that weight."], "caution": "The crystal's structure or ground state is in some doubt; see the notes after the results.", "values": {"filled_shells": {"Ti 3d": {"electrons_per_atom": 2.8, "centre_eV": -2.94, "lower_mark_eV": -4.8, "upper_mark_eV": -1.1}, "V 3d": {"electrons_per_atom": 3.7, "centre_eV": -2.69, "lower_mark_eV": -4.8, "upper_mark_eV": -0.4}, "Ru 4d": {"electrons_per_atom": 7.4, "centre_eV": -3.3, "lower_mark_eV": -4.9, "upper_mark_eV": -1.7}}, "states_at_the_fermi_level_per_eV_per_atom": 0.38, "mean_states_per_eV_per_atom_in_ranges_from_the_fermi_level": {"−1.5 to 0 eV": 0.47, "−0.3 to 0 eV": 0.42, "0 to 0.3 eV": 0.5, "0 to 1.5 eV": 1.55}, "shares_at_the_fermi_level_percent": {"V 3d": 43, "Ru 4d": 27, "Ti 3d": 18, "the rest": 12}, "states_at_the_fermi_level_per_eV_per_atom_of_its_element": {"Ti 3d": 0.2, "V 3d": 0.97, "Ru 4d": 0.21}}, "structure": {"cell": {"a": 3.047, "c": 9.094}, "sites": [["Ti", "2g", 0, 0, 0.3309], ["V", "1a", 0, 0, 0], ["Ru", "1d", 0.5, 0.5, 0.5], ["Ru", "2h", 0.5, 0.5, 0.1634]], "relaxed_in": "r²SCAN", "starting_structure": "a calculated one from the Alexandria database"}, "ground_state": {"method": "r²SCAN", "program": "our DFT code", "energy_above_hull_meV_per_atom": 20, "magnetic_order": "antiferromagnetic"}, "notes_on_the_results": {"notes": ["Within 1.5 eV of the Fermi level the density of states, per eV and atom and averaged over about 0.1 eV, is highest (2.43) at +0.95 eV. Within 1.5 eV of the Fermi level it is lowest (0.30) at −0.60 eV.", "The remaining notes are on the crystal's structure and ground state.", "DFT often gives a metal weak moments that the real one lacks, so this one's may not be real."]}, "run_times": {"this_property": ["Our DFT code, r²SCAN single point with density of states (12 atoms, 432 k-points, 3,168-point k-mesh for the density of states, spin-polarised): 2.1 min on 16 vCPUs (AMD EPYC)."]}}